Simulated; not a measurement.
{"formula": "CdSiAs2", "space_group": "I-42d", "property": "relaxed structure and ground state", "method": {"name": "AM05", "program": "VASP 6.6.1", "in_general": "The crystal is relaxed with density functional theory in VASP, a plane-wave PAW code, using AM05, a GGA functional, with spin. DFT starts from a learned potential's guess (PET-MAD or PET-OMat) where that lies near the starting structure, and from the starting structure too where the guess goes far. A few collinear magnetic orders are tried wherever a moment survives, and the relaxation keeps the starting symmetry unless such an order lowers it. All this is at 0 K, for perfectly ordered crystals, without zero-point energy, spin–orbit coupling, a Hubbard U or long-range dispersion forces. VASP gives the energies, forces and stresses, and our own optimiser moves the atoms and the cell, with the stress corrected for the finite cutoff."}, "structure": {"cell": {"a": 5.883, "c": 10.978}, "sites": [["Cd", "4a", 0, 0, 0], ["Si", "4b", 0, 0, 0.5], ["As", "8d", 0.2878, 0.25, 0.125]], "relaxed_in": "AM05", "starting_structure": "a calculated one from the Materials Project", "before_relaxation": {"space_group": "I-42d", "cell": {"a": 5.915, "c": 10.983}, "sites": [["Cd", "4a", 0, 0, 0], ["Si", "4b", 0, 0, 0.5], ["As", "8d", 0.2907, 0.25, 0.125]]}}, "values": {"volume_Å3_per_atom": 23.74, "density_g_per_cm3": 5.08, "formation_energy_eV_per_atom": -0.12, "band_gap_eV": 0.64, "least_direct_gap_eV": 0.64, "magnetic_order": "none"}, "notes_on_the_results": {"notes": ["Relaxed CdSiAs₂: space group I-42d, 8 atoms in the primitive cell, 23.74 Å³ per atom, 5.08 g/cm³", "Neighbours: Cd has 4 As at 2.63 Å [CdAs₄ tetrahedron, angles 106 to 117°]. Si has 4 As at 2.37 Å [SiAs₄ tetrahedron]. As has 2 Si at 2.37 Å (116° apart) and 2 Cd at 2.63 Å.", "Formation energy: −0.120 eV per atom, from hcp Cd (space group P6_3/mmc), Si (space group Fd-3m) and grey As (space group R-3m).", "Magnetism: no moments survive from a start with parallel spins.", "Band gap (AM05): 0.64 eV, direct, at Γ."]}, "run_times": {"this_calculation": ["VASP, AM05 single point, 3 runs (8 atoms): from 30 s (3×3×3 k-mesh, spin-polarised, light settings) to 41 s (128 k-points) on 16 vCPUs, summing to 1.8 min.", "The learned potential PET-OMat, finite-difference Hessian to precondition DFT's relaxation (8 atoms): 10 s on 4 vCPUs (AMD EPYC).", "VASP, AM05 relaxation (8 atoms, 75 k-points, 3 steps): 41 s on 16 vCPUs (Intel Xeon).", "VASP, AM05 single point with band energies (8 atoms, 5×5×5 k-mesh, bands at 73 k-points): 70 s on 16 vCPUs (Intel Xeon).", "Together these used 59 vCPU-minutes."]}}